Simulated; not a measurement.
{"formula": "CaNiPt", "space_group": "Imma", "property": "plasma frequency and Fermi velocity", "method": {"name": "r²SCAN", "program": "The DFT code and BoltzTraP2 26.3.1", "known_error": "In our tests on 28 metals, its plasma frequencies missed the measured ones by 13% in the median and were mostly too high, most of all in the magnets Fe and FeSn, at 1.7 and 2.6 times the measured."}, "notes": ["BoltzTraP2 interpolated the bands from 865 irreducible k-points. The sums over the Fermi surface are at 300 K, without spin–orbit coupling. The plasma frequency is Drude's, unscreened. All electrons are taken to have one mean free path λ, which isn't calculated. Correlations that make electrons heavier are left out."], "values": {"plasma_frequency_eV": 3.95, "rms_fermi_velocity_1e5_m_per_s": 3.31, "resistivity_times_mean_free_path_1e-16_ohm_m2": 11.4, "lowest_plasma_frequency_eV": 3.64, "highest_plasma_frequency_eV": 4.27, "resistivity_times_mean_free_path_along_best_axis_1e-16_ohm_m2": 10.3, "resistivity_times_mean_free_path_along_worst_axis_1e-16_ohm_m2": 12.7}, "structure": {"cell": {"a": 5.086, "b": 5.436, "c": 7.281}, "sites": [["Ca", "4e", 0, 0.25, 0.6217], ["Ni", "4c", 0.25, 0.25, 0.25], ["Pt", "4a", 0, 0, 0]], "relaxed_in": "r²SCAN", "starting_structure": "a calculated one from the Open Quantum Materials Database"}, "ground_state": {"method": "r²SCAN", "program": "dft", "energy_above_hull_meV_per_atom": 0, "magnetic_order": "none"}, "notes_on_the_results": {"notes": ["The plasma frequency is 4.27 eV along b, 3.91 along c and 3.64 along a, with a root mean square of 3.95. On their own k-mesh, these sums have 0.91 states per eV and atom at the Fermi level.", "The resistivity times λ is 10.3 × 10⁻¹⁶ Ω m² along b, 11.4 along c and 12.7 along a, with a harmonic mean of 11.4."]}, "run_times": {"this_property": ["r²SCAN single point with band energies (6 atoms, 8×8×8 k-mesh, bands at 125 k-points): 18 s on 4 vCPUs (AMD EPYC).", "r²SCAN single point with band energies, 4 runs (6 atoms, 8×8×8 k-mesh): from 8 s (bands at 320 k-points) to 13 s (bands at 865 k-points) on 16 vCPUs (AMD EPYC), summing to 42 s.", "BoltzTraP2, band interpolation and Boltzmann transport, 3 runs (6 atoms, 6 bands): from 6 s (125 irreducible k-points) to 12 s (865 irreducible k-points) on 4 vCPUs (Intel Xeon), summing to 26 s.", "Together these used 14 vCPU-minutes."]}}